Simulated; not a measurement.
{"formula": "TlInUCl6", "space_group": "P-31c", "property": "Bader charges", "method": {"name": "r²SCAN+U (U = 1 eV on uranium), with Bader's analysis of the density", "program": "our DFT code", "known_error": "In our tests on over 100 crystals, our DFT code's and VASP's mean charges of an element differed by 0.01 e in the median, and by about 0.3 e at most, in perchlorates, where our DFT code's match a calculation with all the electrons."}, "notes": ["A Bader charge is not an oxidation state: in a salt it's usually smaller, and in an alloy it also counts how the atoms share the space.", "Our own script averages the atoms' charges, and gives any maximum of the density on a bond between two like atoms of a non-metal or metalloid to those atoms.", "The values leave out spin–orbit coupling.", "The remaining notes are on the crystal's structure and ground state.", "The ground state's moments on uranium are the spins alone, without the orbital moments that spin–orbit coupling brings. The real moments on uranium, and their order, may be quite different, or they may vanish.", "In our tests on UO₂, CeO₂ and CeF₃, the gap in r²SCAN+U was about 1 to 3 eV too narrow (against the measured gaps in Chen and Kaltsoyannis, J. Phys. Chem. C 126, 11426, 2022; Lukens et al., Chemical Science, 2023; and Itoh et al., Journal of Luminescence, 2009).", "With spin–orbit coupling a gap in r²SCAN+U is usually too narrow, so it needn't be nearer the real one than the gap without.", "r²SCAN+U can choose the wrong magnetic order, or give one to a crystal that really has none."], "caution": "The crystal's structure or ground state is in some doubt; see the notes after the results.", "structure": {"cell": {"a": 7.752, "c": 12.257}, "sites": [["Tl", "2b", 0, 0, 0], ["In", "2c", "1/3", "2/3", 0.25], ["U", "2d", "2/3", "1/3", 0.25], ["Cl", "12i", 0.0511, 0.3886, 0.6274]], "relaxed_in": "r²SCAN+U (U = 1 eV on uranium)", "starting_structure": "a calculated one from the Alexandria database"}, "values": {"mean_charges_e": {"Tl": 0.81, "In": 0.83, "U": 2.43, "Cl": -0.68}, "mean_basin_volumes_Å3": {"Tl": 34.4, "In": 32.5, "U": 19.1, "Cl": 35.6}}, "ground_state": {"method": "r²SCAN+U", "program": "our DFT code", "energy_above_hull_meV_per_atom": 76, "magnetic_order": "ferromagnetic", "kind_of_order_is_decided_in_this_method": false}, "notes_on_the_results": {"notes": ["The basins leave out 6% of the cell, where the density is under 0.001 electrons per bohr³.", "The remaining notes are on the crystal's structure and ground state.", "The magnetic order is undecided, since the lowest states are too close to rank with confidence. The spins lie 7.6 Å or more apart and hardly couple, so they would be paramagnetic at all but the lowest temperatures.", "The gap depends on the order: in r²SCAN+U and on the same k-points, another state, with opposed spins and no net moment, has a gap that is 0.13 eV wider."]}, "run_times": {"this_property": ["Our DFT code, r²SCAN+U single point with Bader charges (18 atoms, 75 k-points, spin-polarised): 55 s on 16 vCPUs (Intel Xeon)."]}}